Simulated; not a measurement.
{"formula": "W2NiP3", "space_group": "C2/m", "property": "relaxed structure and formation energy", "method": {"name": "r²SCAN", "program": "our DFT code", "known_error": "On compounds other than oxides and halides in our tests, it missed measured formation enthalpies by 0.06 eV per atom and volumes by 1.6% on average. Its competing phases and elements may have used any of our builds. Put on one zero, their energies agreed within 0.13 meV per atom in nine of ten, but about one magnetic run in fifty ended in another state."}, "notes": ["A learned potential took the relaxation's first steps, and DFT finished it. No distortion of lower symmetry was looked for, except any that an order of spins or orbitals brings, so the crystal may be unstable against one.", "The values with spin–orbit coupling rest on a further run, with no atom moved. All the others leave it out. In our tests on six compounds, our DFT code and VASP differed by 0.01 eV per atom on average in the coupling's effect on the formation energy.", "The hull is built from a list of measured and predicted phases of these elements, in the same method. Most of those were relaxed by a learned potential and then loosely by DFT, which in a few left the potential's cell as it was.", "In our tests the cohesive energies of 22 transition metals missed by 0.4 eV per atom on average, and a compound carries its elements' errors in proportion.", "The states at the Fermi level are averaged over about 0.1 eV.", "A label such as W1 counts that element's sites, in the structure's order.", "The formation energy is relative to bcc W, ferromagnetic fcc Ni and black P (measured enthalpies usually start from red P or else from white P, which lies higher).", "Our list of phases has no other structure of this formula, so none was compared."], "values": {"formation_energy_eV_per_atom": -0.435, "energy_above_hull_meV_per_atom": 45, "cohesive_energy_eV_per_atom": 5.56, "band_gap_eV": 0.0, "states_at_fermi_level_per_eV_per_atom": 0.37, "unenhanced_sommerfeld_coefficient_mJ_per_K2_per_mol_of_atoms": 0.88, "density_g_per_cm3": 10.26, "volume_Å3_per_atom": 14.0, "magnetic_order": "none", "formation_energy_with_spin_orbit_eV_per_atom": -0.417, "band_gap_with_spin_orbit_eV": 0.0, "states_at_fermi_level_with_spin_orbit_per_eV_per_atom": 0.37, "dimensions_of_bonding": 3, "is_polar": false, "nearest_neighbours_Å": {"Ni–P": 2.24, "W–P": 2.41}, "neighbours": {"W1 and W2": "6 P at 2.41 to 2.53 Å, 1 Ni at 2.68 to 2.74 Å and 5 W at 2.94 to 3.27 Å [WP₆ octahedron, angles 76 to 106°]", "Ni1": "6 P (4 at 2.24 and 2 at 2.57 Å) and 2 W at 2.68 Å [NiP₆ octahedron, uneven bonds, angles 83 to 97°]", "Ni2": "6 P (2 at 2.32 and 4 at 2.35 Å) and 2 W at 2.74 Å [NiP₆ octahedron, angles 83 to 97°]", "P1": "3 Ni (2 at 2.35 and 1 at 2.57 Å) and 3 W (2 at 2.52 and 1 at 2.53 Å)", "P2": "1 Ni at 2.32 Å and 5 W (1 at 2.41, 2 at 2.46 and 2 at 2.50 Å)", "P3": "2 Ni at 2.24 Å and 4 W (1 at 2.43, 2 at 2.47 and 1 at 2.50 Å)"}, "shortest_distances_of_other_pairs_Å": {"Ni–Ni": 3.27}, "lowest_mixture_of_other_formulas": [{"formula": "WNiP2", "space_group": "P6_3/mmc", "share_of_atoms": 0.667, "formation_energy_eV_per_atom": -0.507, "structure_is_from": "the Materials Project"}, {"formula": "WP", "space_group": "P-6m2", "share_of_atoms": 0.333, "formation_energy_eV_per_atom": -0.426, "structure_is_by_analogy": true}], "energy_above_that_mixture_meV_per_atom": 45}, "structure": {"cell": {"a": 12.579, "b": 3.268, "c": 8.471, "beta": 105.17}, "sites": [["W", "4i", 0.1747, 0, 0.8753], ["W", "4i", 0.3226, 0, 0.6314], ["Ni", "2a", 0, 0, 0], ["Ni", "2d", 0, 0.5, 0.5], ["P", "4i", 0.0193, 0, 0.3102], ["P", "4i", 0.3185, 0, 0.3448], ["P", "4i", 0.3746, 0, 0.9368]], "relaxed_in": "r²SCAN", "before_relaxation": {"source": "a calculated one from the Materials Project", "space_group": "C2/m", "cell": {"a": 12.673, "b": 3.256, "c": 8.54, "beta": 105.03}, "sites": [["W", "4i", 0.1745, 0, 0.8749], ["W", "4i", 0.3233, 0, 0.6319], ["Ni", "2a", 0, 0, 0], ["Ni", "2d", 0, 0.5, 0.5], ["P", "4i", 0.0188, 0, 0.3068], ["P", "4i", 0.3195, 0, 0.3453], ["P", "4i", 0.374, 0, 0.9348]]}}, "notes_on_the_results": {"notes": ["Through its 6 P, each W shares faces with 1 W and 1 Ni, edges with 4 W and 2 Ni, and corners with 8 W (W–P–W 129 to 139°) and 4 Ni. Through its 6 P, each Ni shares faces with 2 W, edges with 4 W and 2 Ni, and corners with 8 W and 4 Ni (Ni–P–Ni 134°).", "The relaxed crystal is itself among the listed phases, one from the Materials Project, and the Materials Project or the COD lists a sample in its space group.", "No lower state came from starting with parallel or opposed spins."]}, "run_times": {"relaxation_and_ground_state": ["Our DFT code, r²SCAN single point, 5 runs (12 atoms): from 9 s (225 k-points, light settings) to 12 s (288 k-points, light settings) on 4 vCPUs (AMD EPYC), summing to 55 s.", "Our DFT code, r²SCAN single point, 8 runs: from 8 s (12 atoms, 225 k-points, spin-polarised, light settings) to 29 s (24 atoms, 120 k-points, spin-polarised, light settings) on 16 vCPUs (AMD EPYC), summing to 2.1 min.", "Our DFT code, r²SCAN relaxation (12 atoms, 240 k-points, 6 steps): 12 s on 16 vCPUs (AMD EPYC).", "Our DFT code, r²SCAN single point with band energies (12 atoms, 288 k-points, bands at 389 k-points): 15 s on 16 vCPUs (AMD EPYC).", "Our DFT code, r²SCAN single point with density of states (12 atoms, 144 k-points, 1,152-point k-mesh for the density of states): 8 s on 16 vCPUs (AMD EPYC).", "Our DFT code, r²SCAN+SOC single point with density of states (12 atoms, 144 k-points, 1,152-point k-mesh for the density of states): 35 s on 16 vCPUs (AMD EPYC).", "Together these used 56 vCPU-minutes."]}}